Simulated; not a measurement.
{"material": "amorphous SiO₂/largely crystalline HfO₂ with an oxide layer of 50% Li and 50% Ti", "family": "dipole layers between amorphous silica and largely crystalline hafnia", "design": {"dopant": "Li", "codopant": "Ti", "share": 50}, "added_cations_1e14_per_cm2": {"Li": 3.63, "Ti": 3.63}, "method": "Learned potentials made this structure. NEP89 quenched the two films, and PET-MAD relaxed them, and then, with every mass set to 25 u, melted the middle of the stack at 5000 K, held it at 3200 K for 4.5 ps, cooled it to 1400 K in 9 ps and then to 100 K, and relaxed it. r²SCAN at 500 eV (PAW, Γ point, dipole correction) then relaxed it for up to 12 steps, towards 0.12 eV/Å. Atoms tagged 0 stayed where the potentials put them, and those tagged 2 moved as one body. The undoped stacks' and crystalline oxides' values were calculated beforehand in the DFT code, with the same PAW files. A threshold shift is the vacuum step of a blank, which is the same stack with a layer of HfO₂, less this stack's.", "check_against_measurements": "This method missed its check: for six elements, differences between mean shifts were 0.32 V off, where 0.25 was allowed and predicting no change gives 0.44. That supports a large change's direction, and not its size. The other quantities are unchecked. No measured shift was compared for Li. Measured with Ti alone, in other stacks: about +0.25 V for 1 nm of its oxide (Maeng et al., Applied Physics Letters 96, 082905, 2010).", "limits": "There is no silicon channel, gate metal or fixed charge, and the layer was put at the interface by hand. The potentials have no explicit long-range electrostatics. PET-MAD's energies favour large dipoles more than r²SCAN's do, so it probably exaggerates differences between layers. The slab's free faces can set its gap. The melt's height is fixed by an assumed volume for each oxide, which the added thickness mostly repeats.", "note": "This is one small glass. Its step scatters from glass to glass by 0.6 to 1.2 V, depending on the layer, so only the mean of many is a prediction. A state's shares are as the DFT code divides it among the atoms, and another division would give other shares.", "zero_of_the_shifts": "The blank only adds HfO₂ to HfO₂, which should shift nothing, yet its vacuum step lies 0.26 ± 0.05 V from that of the stack with no layer, for an unknown cause. So the zero of these shifts is unsure by about that much, and those from the blank were mostly more negative than the measured ones.", "threshold_shift_of_all_cells_V": {"mean": -0.652, "standard_error": 0.075, "cells": 128, "mean_from_the_stack_with_no_layer": -0.387}, "r2SCAN": {"vacuum_step_hafnia_less_silica_eV": -0.453, "slab_gap_eV": 2.709, "highest_filled_state_shares": {"O": 0.96, "Si": 0.0, "Hf": 0.04, "Ti": 0.0, "Li": 0.0}, "lowest_empty_state_shares": {"O": 0.18, "Si": 0.0, "Hf": 0.02, "Ti": 0.8, "Li": 0.0}, "threshold_shift_V": -0.942, "largest_force_left_eV_per_angstrom": 0.118, "dopants": {"Li": {"effective_coordination_number": 2.92, "oxygen_bond_angstrom": 1.98, "share_of_its_oxygens_on_Si": 0.09, "share_of_its_oxygens_on_Hf": 0.73}, "Ti": {"effective_coordination_number": 4.3, "oxygen_bond_angstrom": 1.878, "share_of_its_oxygens_on_Si": 0.24, "share_of_its_oxygens_on_Hf": 0.71}}, "Si_O_Si_bridges": 44, "oxygens_on_one_Si": 8, "O_O_bonds": 0}, "structure_from_the_learned_potentials": {"cell_angstrom": [10.5, 10.5, 28.0], "elements": "O O Si O Si O O O O O Si Si O O O O O O O Si O O Si O O O O O Si O O O O Si O Si O Si O O Si O O O Si O O O Si O Si Si Si Si Si O O O O O O O O O Si Si Si Si O Si O Si O O O Hf O O O O O O O Hf Hf O O O O O Hf Hf O O O O O O Hf Hf O O Hf O Hf O O Hf Hf O Hf Hf O O Hf O Hf O O Hf O O O O O O Hf O Hf O O Hf O O O Hf O Hf Hf O O Hf Hf O O Ti O Li O O O Li O Ti Li O O O Ti Ti Li O", "tags": "111011001000011111000100110010101011101010011011010000000011000001111111212212121112222111212211112111111221122112221222212122221122111211222112111111111111111111", "positions_angstrom": [[2.347, 3.446, 11.953], [10.208, 4.633, 9.418], [1.25, 0.628, 9.172], [2.556, 7.418, 8.621], [9.422, 2.679, 14.767], [4.918, 3.658, 12.323], [2.048, 0.667, 7.794], [3.734, 3.728, 5.86], [1.18, 9.599, 9.734], [0.396, 8.59, 7.576], [4.088, 7.032, 8.271], [5.14, 9.681, 6.742], [4.251, 5.845, 7.183], [0.698, 9.804, 14.744], [3.925, 9.706, 10.32], [9.739, 2.366, 13.171], [0.206, 7.25, 9.8], [0.812, 5.529, 11.627], [7.866, 5.01, 7.471], [4.957, 4.532, 6.545], [5.914, 10.472, 7.943], [8.249, 10.478, 9.176], [1.022, 4.642, 8.434], [4.654, 8.32, 7.481], [8.542, 3.997, 14.984], [6.45, 8.982, 10.172], [7.579, 8.41, 7.772], [7.849, 2.363, 8.211], [8.427, 2.302, 12.168], [9.134, 9.117, 5.7], [7.655, 9.966, 16.157], [1.551, 3.405, 7.522], [7.074, 4.353, 9.812], [1.189, 8.236, 8.924], [3.95, 1.254, 12.129], [10.199, 5.888, 10.49], [4.876, 8.418, 12.32], [7.139, 3.821, 8.291], [3.497, 5.754, 11.66], [9.204, 5.132, 5.328], [2.232, 4.875, 11.182], [6.347, 9.361, 5.666], [3.873, 10.435, 6.068], [2.232, 4.822, 9.538], [4.988, 8.497, 10.7], [7.524, 7.031, 5.585], [7.767, 3.772, 12.249], [10.376, 1.378, 8.806], [2.306, 0.413, 6.21], [2.089, 1.182, 10.447], [7.704, 5.474, 5.923], [7.001, 9.549, 8.766], [0.225, 5.644, 5.716], [2.143, 3.384, 5.98], [7.676, 8.526, 6.147], [5.615, 3.677, 7.762], [6.231, 4.824, 5.516], [2.024, 1.841, 5.477], [4.768, 7.136, 9.754], [8.87, 2.107, 10.654], [0.423, 7.21, 5.26], [0.58, 5.734, 7.31], [1.295, 9.807, 5.545], [1.266, 4.502, 5.151], [0.193, 8.676, 5.985], [4.837, 5.286, 12.468], [7.444, 4.982, 11.237], [8.81, 1.469, 9.19], [8.717, 6.025, 11.132], [3.637, 2.74, 12.657], [0.355, 2.561, 15.465], [3.048, 0.155, 11.314], [9.199, 6.89, 21.014], [5.136, 8.18, 15.234], [7.449, 9.643, 22.787], [5.702, 8.354, 22.408], [4.027, 5.624, 19.191], [2.204, 4.37, 20.824], [4.439, 8.26, 18.741], [3.953, 1.96, 22.846], [3.334, 10.271, 15.317], [1.193, 5.326, 15.321], [8.175, 3.045, 18.036], [9.205, 3.112, 22.412], [0.451, 0.526, 21.313], [5.707, 4.362, 20.827], [0.455, 1.96, 22.841], [7.565, 8.752, 13.973], [3.094, 2.062, 16.819], [7.597, 1.042, 12.691], [9.2, 8.355, 22.406], [7.029, 8.068, 15.934], [3.946, 9.644, 22.782], [7.45, 7.203, 22.834], [0.331, 1.948, 19.203], [3.916, 0.674, 19.241], [5.513, 0.451, 17.079], [6.928, 8.311, 18.052], [7.451, 5.771, 21.308], [4.578, 1.449, 15.623], [7.344, 0.406, 19.028], [8.208, 6.499, 15.71], [5.452, 9.878, 18.762], [1.485, 3.712, 17.835], [2.162, 1.501, 18.522], [3.948, 7.205, 22.834], [3.951, 4.4, 22.78], [2.303, 5.635, 18.245], [2.031, 3.583, 15.781], [0.447, 9.646, 22.778], [3.949, 5.774, 21.308], [1.764, 9.06, 16.286], [6.203, 2.763, 16.288], [7.455, 1.958, 22.849], [3.952, 0.526, 21.32], [0.453, 4.401, 22.775], [5.7, 6.708, 18.626], [5.705, 9.613, 20.829], [2.202, 6.893, 21.01], [5.705, 3.109, 22.414], [2.204, 1.641, 21.026], [1.542, 10.35, 17.725], [5.701, 6.887, 21.017], [2.644, 7.281, 17.088], [2.198, 9.616, 20.824], [9.203, 4.366, 20.824], [2.204, 3.112, 22.41], [5.704, 1.637, 21.032], [3.919, 6.522, 15.584], [3.434, 4.854, 16.626], [9.202, 1.641, 21.028], [7.453, 0.524, 21.321], [7.25, 5.481, 19.023], [0.15, 7.782, 16.523], [9.567, 4.981, 17.154], [2.2, 8.357, 22.403], [5.839, 6.155, 16.688], [7.658, 4.681, 16.648], [0.45, 5.776, 21.302], [7.456, 4.399, 22.782], [9.195, 9.616, 20.827], [7.407, 1.315, 17.134], [10.046, 3.819, 18.763], [0.452, 7.205, 22.83], [6.226, 5.847, 11.855], [7.408, 0.001, 14.225], [8.499, 1.439, 15.284], [6.643, 3.656, 19.36], [4.624, 5.609, 14.007], [3.38, 2.707, 14.288], [2.473, 9.729, 12.537], [0.167, 0.617, 13.377], [0.509, 5.621, 19.225], [10.175, 6.404, 15.541], [8.814, 7.996, 12.75], [10.166, 9.463, 12.371], [2.744, 7.905, 14.456], [5.578, 0.206, 14.27], [0.837, 8.68, 13.326], [4.08, 9.164, 13.934], [8.515, 9.187, 19.02], [10.276, 7.208, 13.867]]}, "structure_after_r2SCAN": {"cell_angstrom": [10.5, 10.5, 28.0], "elements": "O O Si O Si O O O O O Si Si O O O O O O O Si O O Si O O O O O Si O O O O Si O Si O Si O O Si O O O Si O O O Si O Si Si Si Si Si O O O O O O O O O Si Si Si Si O Si O Si O O O Hf O O O O O O O Hf Hf O O O O O Hf Hf O O O O O O Hf Hf O O Hf O Hf O O Hf Hf O Hf Hf O O Hf O Hf O O Hf O O O O O O Hf O Hf O O Hf O O O Hf O Hf Hf O O Hf Hf O O Ti O Li O O O Li O Ti Li O O O Ti Ti Li O", "tags": "111011001000011111000100110010101011101010011011010000000011000001111111212212121112222111212211112111111221122112221222212122221122111211222112111111111111111111", "positions_angstrom": [[2.376, 3.441, 11.929], [10.21, 4.622, 9.412], [1.251, 0.624, 9.174], [2.556, 7.418, 8.621], [9.491, 2.689, 14.73], [4.944, 3.675, 12.263], [2.048, 0.667, 7.794], [3.734, 3.728, 5.86], [1.176, 9.598, 9.73], [0.396, 8.59, 7.576], [4.088, 7.032, 8.271], [5.14, 9.681, 6.742], [4.251, 5.845, 7.183], [0.746, 9.805, 14.729], [3.933, 9.702, 10.301], [9.791, 2.379, 13.129], [0.216, 7.237, 9.793], [0.82, 5.513, 11.618], [7.866, 5.01, 7.471], [4.957, 4.532, 6.545], [5.914, 10.472, 7.943], [8.247, 10.482, 9.173], [1.022, 4.642, 8.434], [4.654, 8.32, 7.481], [8.603, 3.999, 14.948], [6.456, 8.973, 10.164], [7.579, 8.41, 7.772], [7.849, 2.363, 8.211], [8.463, 2.312, 12.153], [9.134, 9.117, 5.7], [7.711, 9.971, 16.113], [1.551, 3.405, 7.522], [7.075, 4.359, 9.808], [1.189, 8.236, 8.924], [3.995, 1.269, 12.079], [10.209, 5.877, 10.486], [4.9, 8.416, 12.307], [7.139, 3.821, 8.291], [3.501, 5.77, 11.642], [9.204, 5.132, 5.328], [2.245, 4.874, 11.174], [6.347, 9.361, 5.666], [3.873, 10.435, 6.068], [2.237, 4.825, 9.528], [4.994, 8.497, 10.693], [7.524, 7.031, 5.585], [7.782, 3.773, 12.246], [10.377, 1.365, 8.786], [2.306, 0.413, 6.21], [2.098, 1.176, 10.438], [7.704, 5.474, 5.923], [7.001, 9.549, 8.766], [0.225, 5.644, 5.716], [2.143, 3.384, 5.98], [7.676, 8.526, 6.147], [5.615, 3.677, 7.762], [6.231, 4.824, 5.516], [2.024, 1.841, 5.477], [4.775, 7.134, 9.746], [8.892, 2.126, 10.634], [0.423, 7.21, 5.26], [0.58, 5.734, 7.31], [1.295, 9.807, 5.545], [1.266, 4.502, 5.151], [0.193, 8.676, 5.985], [4.848, 5.298, 12.441], [7.456, 4.982, 11.234], [8.814, 1.469, 9.184], [8.731, 6.016, 11.124], [3.678, 2.747, 12.622], [0.431, 2.582, 15.411], [3.075, 0.163, 11.302], [9.273, 6.9, 20.972], [5.197, 8.19, 15.211], [7.523, 9.653, 22.746], [5.776, 8.364, 22.366], [4.096, 5.652, 19.152], [2.278, 4.38, 20.782], [4.521, 8.281, 18.682], [4.027, 1.97, 22.805], [3.399, 10.286, 15.311], [1.281, 5.354, 15.343], [8.244, 3.06, 17.991], [9.28, 3.121, 22.37], [0.525, 0.536, 21.272], [5.781, 4.372, 20.786], [0.529, 1.97, 22.799], [7.62, 8.742, 13.947], [3.184, 2.081, 16.799], [7.653, 1.038, 12.669], [9.274, 8.365, 22.365], [7.093, 8.064, 15.906], [4.021, 9.654, 22.74], [7.525, 7.212, 22.793], [0.401, 1.964, 19.17], [3.997, 0.69, 19.198], [5.594, 0.477, 17.04], [7.008, 8.315, 18.016], [7.525, 5.781, 21.266], [4.659, 1.481, 15.6], [7.433, 0.412, 18.979], [8.276, 6.503, 15.691], [5.53, 9.896, 18.725], [1.552, 3.714, 17.797], [2.237, 1.527, 18.501], [4.022, 7.214, 22.792], [4.025, 4.41, 22.738], [2.375, 5.64, 18.211], [2.106, 3.59, 15.761], [0.521, 9.656, 22.737], [4.024, 5.783, 21.266], [1.825, 9.073, 16.277], [6.286, 2.778, 16.228], [7.529, 1.968, 22.807], [4.026, 0.536, 21.278], [0.527, 4.411, 22.734], [5.777, 6.721, 18.595], [5.779, 9.623, 20.788], [2.276, 6.903, 20.968], [5.78, 3.118, 22.373], [2.278, 1.65, 20.984], [1.614, 10.386, 17.69], [5.775, 6.897, 20.976], [2.705, 7.296, 17.064], [2.273, 9.626, 20.782], [9.278, 4.375, 20.783], [2.278, 3.122, 22.368], [5.778, 1.647, 20.991], [3.975, 6.535, 15.57], [3.509, 4.859, 16.607], [9.276, 1.651, 20.986], [7.527, 0.533, 21.279], [7.33, 5.487, 18.976], [0.198, 7.813, 16.524], [9.641, 4.982, 17.107], [2.274, 8.366, 22.362], [5.897, 6.169, 16.652], [7.719, 4.684, 16.608], [0.524, 5.785, 21.26], [7.53, 4.409, 22.741], [9.269, 9.626, 20.786], [7.487, 1.326, 17.094], [10.113, 3.834, 18.722], [0.526, 7.215, 22.788], [6.242, 5.861, 11.84], [7.455, -0.009, 14.199], [8.584, 1.435, 15.247], [6.719, 3.669, 19.322], [4.633, 5.604, 13.982], [3.446, 2.718, 14.252], [2.512, 9.752, 12.53], [0.176, 0.597, 13.359], [0.579, 5.624, 19.182], [10.248, 6.416, 15.557], [8.882, 8.009, 12.75], [10.213, 9.449, 12.35], [2.801, 7.932, 14.447], [5.625, 0.224, 14.236], [0.894, 8.68, 13.318], [4.137, 9.185, 13.942], [8.59, 9.207, 18.973], [10.355, 7.214, 13.869]]}, "run_times": ["melt and quench of 2 cells with the learned potential PET-MAD, 64 runs (162 atoms): 2,114 to 5,623 s each on 4 vCPUs (AMD EPYC, Intel Xeon).", "r²SCAN relaxation, 128 runs (162 atoms): 72 to 1,006 s each on 16 vCPUs (AMD EPYC, Intel Xeon).", "HSE06 single point, 4 runs (162 atoms): 407 to 1,090 s each on 16 vCPUs (AMD EPYC, Intel Xeon)."]}